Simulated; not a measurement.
{"formula": "Ba3Ta6Si4O26", "space_group": "P-62m", "property": "orbital make-up of the electronic states", "method": {"name": "r²SCAN, with Löwdin's projections of the states", "program": "our DFT code", "known_error": "In our tests on 61 crystals, our DFT code and VASP agreed within 0.05 eV on a centre and 1 point on a share nine times in ten, but another choice of orbitals often changes a share by 10 to 60% of itself, and typically moves a centre by 0.1 eV, or by 0.3 for an early metal's d and 0.7 for a metal's p."}, "notes": ["Our DFT code projects the states on free atoms' orbitals, made orthogonal by Löwdin's method, and our own script averages over energy, so counts and shares are approximate.", "A shell's centre is the mean energy of the middle 80% of its filled states, over all its element's atoms, and its marks are the means around their 10% and 90% points. Its count includes its share of the bonds, so a formally empty shell has one too.", "What a shell has below the lowest energy that is counted, as in the 2s bands of N, O and F, is left out, so its count can be short.", "Energies are from the valence-band top, and states are counted down to −12 eV, or −17 for Ba 5p. A shell may have gaps between its marks, so its centre is a mean and needn't be a level. Weight in a distant band can pull a mark far out, and the centre too.", "The shares of the highest filled and the lowest empty state are means over any states that are degenerate with them. Those within 0.3 eV can differ, since a flatter band nearby can outweigh that state.", "The rest of the states lies in shells that aren't named, such as most elements' outer s, or in no orbital, as between the atoms. Most metals' empty p shells aren't projected on, so their neighbours' counts and shares take in part of that weight.", "The empty d shell of Ba is projected on for the shares, and not for the counts.", "The d shell of Ba is wide enough to take in part of the neighbours' states, so its weight in the filled states can be too high.", "These states are calculated without spin–orbit coupling, which would split Ba 5p and Ta 5d.", "The remaining notes are on the crystal's structure and ground state.", "In a wide-gap oxide of Ti, V, Nb, Ta, Mo or W, the gap in r²SCAN is typically 0 to 15% below the measured edge of absorption, by our tests."], "values": {"filled_shells": {"Ba 5p": {"electrons_per_atom": 5.9, "centre_eV": -10.37, "lower_mark_eV": -10.4, "upper_mark_eV": -9.3}, "Ta 5d": {"electrons_per_atom": 2.3, "centre_eV": -3.64, "lower_mark_eV": -5.5, "upper_mark_eV": -1.7}, "Si 3p": {"electrons_per_atom": 0.9, "centre_eV": -4.46, "lower_mark_eV": -6.7, "upper_mark_eV": -2.0}, "O 2p": {"electrons_per_atom": 5.1, "centre_eV": -2.44, "lower_mark_eV": -5.4, "upper_mark_eV": -0.6}}, "shares_within_0.3_eV_of_the_valence_band_top_percent": {"O 2p": 98, "Ta 5d": 1, "the rest": 1}, "shares_within_0.3_eV_of_the_conduction_band_bottom_percent": {"Ta 5d": 90, "O 2p": 8, "Si 3p": 1, "the rest": 2}, "shares_of_the_highest_filled_state_percent": {"O 2p": 98, "Ta 5d": 1, "the rest": 1}, "shares_of_the_lowest_empty_state_percent": {"Ta 5d": 92, "O 2p": 6, "the rest": 1}}, "structure": {"cell": {"a": 9.034, "c": 7.737}, "sites": [["Ba", "3f", 0.3972, 0, 0], ["Ta", "6i", 0.7618, 0, 0.256], ["Si", "4h", "1/3", "2/3", 0.2933], ["O", "2d", "1/3", "2/3", 0.5], ["O", "3f", 0.773, 0, 0], ["O", "3g", 0.7197, 0, 0.5], ["O", "6i", 0.1786, 0, 0.2676], ["O", "12l", 0.1826, 0.6948, 0.2151]], "relaxed_in": "r²SCAN", "starting_structure": "a measured one from the Crystallography Open Database"}, "ground_state": {"method": "r²SCAN", "program": "our DFT code", "energy_above_hull_meV_per_atom": 0, "magnetic_order": "none"}, "notes_on_the_results": {"notes": ["The highest energy at which Ba 5p holds most of the states is −10.26 eV, and the next band begins 2.05 eV above that."]}, "run_times": {"this_property": ["Our DFT code, r²SCAN single point with density of states, 2 runs (39 atoms, 4×4×4 k-mesh, 7×7×7 k-mesh for the density of states): 87 s each on 16 vCPUs (AMD EPYC).", "Of these, the runs added for the analysis of the shells (methods run: r²SCAN) used 23 vCPU-minutes.", "Of these, the runs added for the analysis of the band edges (methods run: r²SCAN) used 23 vCPU-minutes.", "A calculation may also rest on runs that weren't added for it."]}}